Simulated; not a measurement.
{"formula": "As", "space_group": "R-3m", "property": "the elastic constants, and the bulk, shear and Young's moduli", "method": {"name": "small strains, starting from the crystal as relaxed in PBEsol", "program": "our DFT code", "run_in": "PBEsol", "as_run": ["Our DFT code strained the relaxed crystal, in PBEsol."], "by_quantity": ["bulk modulus: PBEsol, Hill's mean"], "in_general": "The cell is strained slightly along each independent direction, its atoms are relaxed, and the elastic constants are read from the stresses, in the ground state's own method and magnetic order. The moduli are Hill's means for a dense polycrystal at 0 K. They say how a perfect crystal gives at first, and nothing of when it yields or breaks. Our DFT code, VASP or ABINIT gives the forces and stresses, and our own scripts fit the constants to them. Outside our DFT code they also relax the atoms, and they correct VASP's stress for its cutoff."}, "notes": ["Our DFT code strained the relaxed crystal, in PBEsol."], "caution": "Some of these results are doubtful; see the notes after them.", "values": {"bulk_modulus_in_GPa": 57, "shear_modulus_in_GPa": 41, "Young's_modulus_in_GPa": 99}, "structure": {"cell": {"a": 3.781, "c": 10.134}, "sites": [["As", "6c", 0, 0, 0.2299]], "relaxed_in": "PBEsol", "starting_structure": "a measured one from the Crystallography Open Database"}, "notes_on_the_results": {"notes": ["Elastic constants in GPa (atoms relaxed under strains of about 2%, x along a and y in the plane of a and b): C₁₁ = 150, C₁₂ = 44.8, C₁₃ = 30.6, C₃₃ = 58.3, C₄₄ = 51.9, C₁₄ = −28.8.", "A polycrystal, by Hill's mean: bulk modulus 56.8 GPa, shear modulus 40.7 GPa, Young's modulus 98.6 GPa, Poisson's ratio 0.21. The crystal is so anisotropic that the mean is only a rough guide, since Reuss's and Voigt's bounds put the shear modulus between 33.3 and 48.1 GPa."]}, "run_times": {"this_calculation": ["Our DFT code, PBEsol relaxation in a fixed cell for the elastic constants, 4 runs (2 atoms, 22×22×22 k-mesh): from 20 s to 67 s (both of those: 5 steps) on 16 vCPUs, summing to 2.5 min."]}}